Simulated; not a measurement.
{"material": "amorphous Sc₀.₈Nb₀.₂O₁.₂₄N₀.₃₁ on 4H-SiC", "family": "amorphous insulators on GaN and silicon carbide", "design": {"channel": "4H-SiC", "host": "Sc", "guest": "Nb", "share": 0.2, "nitrogen": 0.2}, "what": "band alignment of amorphous Sc₀.₈Nb₀.₂O₁.₂₄N₀.₃₁ on 4H-SiC(0001)", "method": "The line-up is the mean of 10 stacks in r²SCAN, and the insulator's edges are the median of 6 vibrating cells in dielectric-dependent PBE0. All were quenched with the learned potential PET-MAD. The channel's edges are HSE06's, with spin–orbit coupling. The code is our DFT code, but for the channel's lattice and spin–orbit shift and the permittivity, which are VASP's. The interfaces are abrupt, with no interlayer. A stack has a gap if r²SCAN gives it over 0.3 eV at its one k-point. The others are averaged in, and the barriers are unsound if they are the majority. The optical permittivity is from r²SCAN in VASP.", "check_against_measurements": {"summary": "Barriers for holes were compared with 18 photoemission values from three groups, mostly of simple oxides on GaN. A change of insulator within one group's values was 0.63 eV off, against 1.03 eV for predicting no change, but among the metal oxides alone it was hardly better than predicting no change. Barriers for electrons failed the same check (1.6 eV off, no better than no change), and oxynitrides, the interface's own dipole and the other properties are unchecked.", "properties": {"barrier for holes": {"bar": "missed, with an error in a change of 0.63 eV, where 0.5 was allowed and predicting no change gives 1.03", "least_change_taken_as_resolved": "0.65 eV"}}, "failed": {"barrier for electrons": "an error in a change of 1.63 eV, against a bar of 0.50 and 1.60 for predicting no change"}}, "known_limit": "Against 12 measured cases on GaN and SiC, ten of this method's conduction edges were within about 0.8 eV, as often high as low. MgO's was about 3 eV too low, and that of an oxide of Al and Ti 1.5 eV too high. So a change in the barrier for electrons between insulators was no better than predicting none.", "caveats": ["By our own rule, a cell is partly crystallised if its cations' strongest Bragg peak is over half a perfect crystal's. Glassy ones have 0.15 to 0.4 of it, and some lie between.", "The hybrid's gaps of these glasses can miss those of real films by about 2 eV either way. Silica's is 9.9 eV against a measured 8.9 (Afanas'ev and Stesmans, 2000), and MgO's barriers on GaN are 2.3 eV for holes and 0.1 for electrons, against a measured 1.2 and 2.8 (Supardan and colleagues, 2019)."], "percent_of_stacks_with_a_gap": 100.0, "channel_gap_ev": 3.137, "values": {"electron_barrier_ev": -0.228, "hole_barrier_ev": 1.627, "insulator_gap_ev": 4.535}, "standard_errors_of_sampling": {"electron_barrier_ev": 0.099, "hole_barrier_ev": 0.079, "insulator_gap_ev": 0.094}, "partly_crystallised_but_counted_with_the_rest": {"stacks": "0 of 10", "cells_of_the_glass": "0 of 6"}, "definitions": "The barrier for holes is the channel's valence edge less the insulator's, and that for electrons is the insulator's conduction edge less the channel's. By our own rule, the glass's valence edge passes over one filled level for every 20 anions, which in oxides usually puts it 0.2 to 0.7 eV under the highest, and with nitrogen can put it further. Its conduction edge passes over up to as many empty levels that are spread over fewer than ten atoms.", "run_times": ["r²SCAN and HSE06 on the channel's crystal in our DFT code (8 atoms): 8 s on 16 vCPUs (Intel Xeon).", "melt, quench and vibrations of the glass with PET-MAD, 6 runs (102 atoms): 1,617 to 5,100 s each on 4 vCPUs (AMD EPYC).", "r²SCAN relaxation of the glass in our DFT code, 6 runs (102 atoms): 180 to 276 s each on 16 vCPUs (AMD EPYC, Intel Xeon).", "levels of the glass in our DFT code, once with HSE06 and twice with dielectric-dependent PBE0, 6 runs (102 atoms): 249 to 385 s each on 16 vCPUs (AMD EPYC, Intel Xeon).", "melt and quench of the insulator on the channel with PET-MAD, 10 runs (281 atoms): 1,028 to 2,969 s each on 16 vCPUs (AMD EPYC).", "r²SCAN relaxation of the stack in our DFT code, 10 runs (377 atoms): 143 to 460 s each on 16 vCPUs (AMD EPYC, Intel Xeon)."]}